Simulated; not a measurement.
{"formula": "Y2C3", "space_group": "I-43d", "property": "Seebeck coefficient against doping and temperature", "of": {"carriers": "holes"}, "method": {"name": "Boltzmann equation at a constant relaxation time, on r²SCAN's bands with spin–orbit coupling", "program": "The DFT code and BoltzTraP2 26.3.1", "known_error": "In our tests on six undoped semimetals at 300 K, it had the wrong sign in four, and missed the measured coefficients by 9 to 177 μV/K. In later tests with the DFT code on ScAs and WSi₂, whose bands overlap by over 1 eV, it had the right signs, and missed their small coefficients by up to 7 μV/K. Our only test on a doped crystal whose bands overlap by over 0.1 eV in r²SCAN was Cu₃SbSe₄, which is really a semiconductor, and there it missed measured coefficients by up to 340 μV/K."}, "notes": ["BoltzTraP2 interpolated the bands from 284 k-points that symmetry leaves distinct, and misses further points near the edges by about 1 meV.", "Each mass is that of one parabolic band with as many holes and the same conductivity or Seebeck coefficient. Those are of the holes alone, and count the undoped crystal's own among them.", "While one sign of carrier conducts, the coefficient depends on how the relaxation time changes with energy, and not on its length. The second set of values has scattering in proportion to the density of states, which in doped crystals missed measurements by more, nearly always falling short, and sometimes had the wrong sign. Among undoped semimetals it had the measured sign in CoSi, NbP, NbAs, TaAs and ScAs, but on r²SCAN's bands not in Fe₂VAl.", "Doping only moves the Fermi level in the static crystal's bands, which is crude at 10²¹ per cm³. Phonon drag and polarons are left out, and whether the crystal can be so doped or so heated isn't calculated."], "caution": "Some of these results are doubtful; see the notes after them.", "values": {"net_doping_per_cm3": [1e+18, 1e+19, 1e+20, 1e+21], "seebeck_coefficient_microvolt_per_K": {"300 K": [-16, -16, -12, 23], "600 K": [-15, -15, -12, 19], "900 K": [-20, -20, -17, 6]}, "seebeck_coefficient_with_scattering_by_density_of_states_microvolt_per_K": {"300 K": [-36, -36, -30, 13], "600 K": [-55, -55, -53, -27], "900 K": [-54, -54, -54, -45]}, "conductivity_over_relaxation_time_1e18_per_ohm_m_s": {"300 K": [38, 38, 37, 39], "600 K": [46, 46, 46, 46], "900 K": [55, 55, 54, 54]}, "undoped_seebeck_coefficient_microvolt_per_K": {"300 K": -16, "600 K": -15, "900 K": -20}, "undoped_seebeck_coefficient_with_scattering_by_density_of_states_microvolt_per_K": {"300 K": -36, "600 K": -55, "900 K": -54}, "undoped_conductivity_over_relaxation_time_1e18_per_ohm_m_s": {"300 K": 38, "600 K": 46, "900 K": 55}, "undoped_carriers_of_each_sign_per_cm3": {"300 K": 4.9e+20, "600 K": 7.3e+20, "900 K": 1e+21}, "fermi_level_below_the_valence_band_top_eV": {"300 K": [0.13, 0.13, 0.13, 0.18], "600 K": [0.12, 0.12, 0.13, 0.18], "900 K": [0.11, 0.11, 0.12, 0.17]}, "conductivity_mass_in_electron_masses": {"300 K": [0.7, 0.7, 0.71, 0.91], "600 K": [0.94, 0.95, 0.96, 1.1], "900 K": [1.2, 1.2, 1.2, 1.4]}, "seebeck_mass_in_electron_masses": {"300 K": [2.0, 2.0, 2.0, 2.1], "600 K": [2.1, 2.1, 2.1, 2.2], "900 K": [2.2, 2.2, 2.2, 2.2]}, "highest_power_factor_over_relaxation_time_1e10_W_per_m_K2_s": {"300 K": 2.1, "600 K": 1.6, "900 K": 0.2}, "doping_at_that_power_factor_per_cm3": {"300 K": 1e+21, "600 K": 1e+21, "900 K": 1e+21}, "seebeck_coefficient_at_that_power_factor_microvolt_per_K": {"300 K": 23, "600 K": 19, "900 K": 6}, "overlap_of_these_bands_eV": 0.17}, "structure": {"cell": {"a": 8.243}, "sites": [["Y", "16c", 0.0501, 0.0501, 0.0501], ["C", "24d", 0.2944, 0, 0.25]], "relaxed_in": "r²SCAN", "starting_structure": "a calculated one from the Materials Project"}, "ground_state": {"method": "r²SCAN", "program": "dft", "energy_above_hull_meV_per_atom": 70, "magnetic_order": "none"}, "notes_on_the_results": {"notes": ["The undoped crystal's own electrons and holes change the coefficient by 10 μV/K or more up to 10²¹ per cm³ at 300 K, up to 10²¹ at 600 K and up to 10²¹ at 900 K, and the second set's often at heavier doping and lower temperature too. Those values, of which some even have their sign reversed, hang on the overlap, and on giving electrons and holes the same relaxation time. r²SCAN can close a real gap. HSE06 gives these bands no gap.", "The bands have an overlap of 0.17 eV, against an overlap of 0.16 eV without spin–orbit coupling. A narrow gap or an overlap can change much with the method, and these results with it.", "Within 0.3 eV of their top, the valence bands have maxima at Γ (one valley), at a point near k = (0.47, 0, 0) (6 valleys, 0.02 eV lower) and at Γ (one valley, shared by 2 bands, 0.04 eV lower). Here k is in the reciprocal axes of the conventional cell. Valleys with a barrier of under 15 meV between them count as one.", "If the real crystal has a gap, even HSE06 may leave it too narrow or closed, since the structure was relaxed without one, which can move the bonds that set it.", "The undoped values hang on the overlap, and the coefficient above all on the assumption that electrons and holes have the same relaxation time.", "The highest power factor is sought among the dopings of 10¹⁷ to 10²¹ per cm³ that give the coefficient the carriers' own sign, and leave the Fermi level within 0.5 eV of the overlap. At 300, 600 and 900 K it is still rising at one of those limits. At 300, 600 and 900 K its coefficient is under 100 μV/K in size, so the carriers' own conduction of heat would leave a poor thermoelectric."]}, "run_times": {"this_property": ["r²SCAN+SOC single point with band energies, 4 runs (20 atoms, 6×6×6 k-mesh): from 22 s (bands at 44 k-points) to 98 s (bands at 171 k-points) on 16 vCPUs (AMD EPYC), summing to 3.0 min.", "BoltzTraP2, band interpolation and Boltzmann transport (20 atoms, 24 bands, 284 irreducible k-points): 12 s on 4 vCPUs (AMD EPYC).", "BoltzTraP2, band interpolation and search for valleys (20 atoms, 24 bands, 284 irreducible k-points): 8 s on 4 vCPUs (AMD EPYC).", "Together these used 50 vCPU-minutes."]}}